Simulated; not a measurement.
{"formula": "CdS", "space_group": "P6_3mc", "property": "a dopant's or impurity's charge states, levels and formation energy", "of": {"defect": "Ba on Cd's site"}, "series": ["Guests on Cd's site in CdS (P6_3mc)", "Ba on Cd's site in different crystals"], "results": {"r²SCAN+rVV10": {"method": {"name": "r²SCAN+rVV10 supercell at one k-point, searched from several starting structures in PBEsol, corrected for its size, and set against HSE06's band edges, with the energies of the states that are stable or nearly so from a larger supercell of 96 atoms", "program": "VASP 6.6.1 for the supercells and the alignment of the band edges, and our DFT code for the host's permittivities, gap in HSE06 and competing phases, with our own scripts for the search, the relaxations and the size correction", "known_error": "As it's run here, against 16 measured levels of s and p elements on a site (12 in Si or Ge), this method was 0.09 eV off on average, or 7% of the gap (34% at worst), where guessing mid-gap is 31% off. That passed our mark. It gave no value for 2 more. The tests of the method as it's run here weren't blind: the calculation, and our rules for which values count, were refined after results on those cases had been seen, though nothing was fitted to them. Formation energies were checked only for 8 interstitial 3d metals in Si, and were 0.43 eV (16%) from measured ones on average, and mostly too low.", "formation_energies": "They are VASP's, all lowered by 0.02 eV, which is our DFT code's difference from it on single points at a charge of 0, each with its own elements. That is because VASP's PAW files here are lighter."}, "values": {"host_band_gap_in_HSE06_eV": 2.23, "stable_charges": [0], "further_charges_may_be_stable": true, "transition_levels": [], "formation_energy_with_fermi_level_at_valence_band_top_eV": {"+1": 2.22, "0": 1.25}, "formation_energy_with_fermi_level_in_mid_gap_eV": null, "growth_for_these_energies": {"favours_the_defect": "most", "chemical_potentials_from_elements_at_0_K_eV": {"Ba": -3.43, "Cd": 0.0}, "in_equilibrium_with": ["solid Ba₂CdS₃ from the Materials Project"]}}, "bader_charges": {"method": "Bader's partition of r²SCAN+rVV10's density in our DFT code, on VASP's structures and spins, in units of e. They are usually much smaller than formal charges.", "by_the_cell's_charge": {"0": {"guest": 1.47, "atom_that_it_replaces": 0.94, "nearest_neighbours": [{"element": "S", "count": 4, "mean_charge": -1.04, "in_the_perfect_crystal": -0.94}]}}}, "second_code": {"method": "Our DFT code repeated the stable states in r²SCAN+rVV10 as single points on VASP's structures and spins, with its own PAW files and its own energies of the elements. It then searched each for a lower electronic state, with the spin free and the atoms held. The structures, the band edges, any change in a larger supercell and any hydrogen-like estimate are taken from the first calculation, so those aren't checked.", "search_by_charge": {"0": "It found no state more than 0.05 eV lower."}}}, "HSE06": {"method": {"name": "HSE06 supercell at one k-point, with the atoms relaxed from where r²SCAN+rVV10 left them after a search in PBEsol, and also from where the other hybrid did, and corrected for its size, with r²SCAN+rVV10's changes of energy in a larger supercell of 96 atoms", "program": "Our DFT code, after the semilocal runs in VASP 6.6.1, with our own scripts for the search, the relaxations and the size correction", "known_error": "As it's run here, against 18 measured levels of s and p elements on a site (13 in Si or Ge), this method was 0.08 eV off on average, or 9% of the gap (36% at worst), and mostly too high, where guessing mid-gap is 32% off. That passed our mark. The tests of the method as it's run here weren't blind: the calculation, and our rules for which values count, were refined after results on those cases had been seen, though nothing was fitted to them."}, "values": {"host_band_gap_eV": 2.23, "stable_charges": [0], "further_charges_may_be_stable": true, "transition_levels": []}}, "DD-RSH-CAM": {"method": {"name": "DD-RSH-CAM supercell at one k-point, with the atoms relaxed from where r²SCAN+rVV10 left them after a search in PBEsol, and corrected for its size, with r²SCAN+rVV10's changes of energy in a larger supercell of 96 atoms", "program": "Our DFT code, after the semilocal runs in VASP 6.6.1, with our own scripts for the search, the relaxations and the size correction", "known_error": "As it's run here, against 16 measured levels of s and p elements on a site (13 in Si or Ge), this method was 0.10 eV off on average, or 10% of the gap (42% at worst), and mostly too high, where guessing mid-gap is 31% off. That passed our mark. It gave no value for 2 more. The tests of the method as it's run here weren't blind: the calculation, and our rules for which values count, were refined after results on those cases had been seen, though nothing was fitted to them."}, "values": {"host_band_gap_eV": 2.81, "stable_charges": [1, 0], "further_charges_may_be_stable": true, "transition_levels": [{"charges": "+1/0", "above_valence_band_eV": 0.15, "below_conduction_band_eV": 2.66}]}}}, "agreement": "The functionals r²SCAN+rVV10, HSE06 and DD-RSH-CAM disagree on whether this defect can turn positive (a donor level): in r²SCAN+rVV10 and HSE06 it is stable at a charge of 0; in DD-RSH-CAM at +1 and 0. A level counts here however deep it is, and needn't dope the crystal. Further charges may be stable in each. No level has a value in two of them. These results aren't independent: the hybrids start from r²SCAN+rVV10's structures and spins, or from each other's, and try no other charge, and r²SCAN+rVV10 takes HSE06's band edges. At a charge of +1 the two hybrids ended in different structures. Each tried the other's only where its notes say so, and no value of r²SCAN+rVV10's comes from either.", "explaining_quantities": {"about": "These are for the first supercell, and the charges that came out stable, except those whose energy is only an estimate. Each functional relaxes from the last one's structure, and stops once it's predicted to gain under 8 meV more (16 in r²SCAN, after its first step), so distances may be a few hundredths of an Å off its own minimum, or still the last one's. One k-point can split bonds that should be equal, by as much as 6% for a soft centre in a narrow gap, and so a splitting of that size doesn't show a real distortion. A guest's move off its site may be false too. Orbitals are Kohn–Sham ones at the supercell's one k-point, which misses the band edges, and count from that functional's own valence-band top with no correction for the cell's charge, so they aren't transition levels. The nearest atoms needn't all be bonded.", "host_band_edges_on_r²SCAN+rVV10's_structure_with_the_mean_potentials_aligned": {"r²SCAN+rVV10": {"valence_band_top_eV": 0.0, "conduction_band_bottom_eV": 1.6}, "HSE06": {"valence_band_top_eV": -0.38, "conduction_band_bottom_eV": 1.85}}, "host_static_permittivity_in_r²SCAN_principal_values": [8.5, 8.5, 9.1], "r²SCAN+rVV10": {"moments_and_shares": "within VASP's atomic spheres", "nearest_atoms_of_the_replaced_atom_Å": {"S": [2.53, 2.53, 2.53, 2.54]}, "by_charge": {"0": {"no_atom_moved_in_this_functional": true, "nearest_atoms_Å": {"S": [2.92, 2.92, 2.92, 2.97]}, "guest_off_its_site_Å": 0.38, "largest_move_of_a_host_atom_Å": 0.6, "the_cell's_moment_μB": 0, "highest_filled_orbital": {"eV": -0.14, "percent_on_the_guest": 1}, "lowest_empty_orbital": {"eV": 2.56, "percent_on_the_guest": 0}}}}, "HSE06": {"moments_and_shares": "Hirshfeld's and Voronoi's, in our DFT code", "nearest_atoms_of_the_replaced_atom_Å": {"S": [2.53, 2.53, 2.53, 2.54]}, "by_charge": {"0": {"is_settled": false, "no_atom_moved_in_this_functional": true, "nearest_atoms_Å": {"S": [2.92, 2.92, 2.92, 2.97]}, "guest_off_its_site_Å": 0.38, "largest_move_of_a_host_atom_Å": 0.6, "the_cell's_moment_μB": 0, "highest_filled_orbital": {"eV": -0.16, "percent_on_the_guest": 1}, "lowest_empty_orbital": {"eV": 3.2, "percent_on_the_guest": 1}}}}, "DD-RSH-CAM": {"moments_and_shares": "Hirshfeld's and Voronoi's, in our DFT code", "nearest_atoms_of_the_replaced_atom_Å": {"S": [2.53, 2.53, 2.53, 2.54]}, "by_charge": {"+1": {"nearest_atoms_Å": {"S": [2.89, 2.95, 2.99, 3.05, 3.5]}, "guest_off_its_site_Å": 0.63, "largest_move_of_a_host_atom_Å": 1.05, "the_cell's_moment_μB": 1, "moment_on_the_guest_μB": 0.04, "highest_filled_orbital": {"eV": -0.19, "percent_on_the_guest": 1}, "lowest_empty_orbital": {"eV": 1.34, "percent_on_the_guest": 4}}, "0": {"nearest_atoms_Å": {"S": [2.9, 2.9, 2.91, 2.95]}, "guest_off_its_site_Å": 0.36, "largest_move_of_a_host_atom_Å": 0.57, "the_cell's_moment_μB": 0, "highest_filled_orbital": {"eV": -0.17, "percent_on_the_guest": 1}, "lowest_empty_orbital": {"eV": 3.83, "percent_on_the_guest": 1}}}}}, "structure": {"host": {"relaxed_in": "r²SCAN+rVV10", "relaxed_by": "our DFT code", "cell": {"a": 4.144, "c": 6.736}, "sites": [["Cd", "2b", "1/3", "2/3", 0], ["S", "2b", "1/3", "2/3", 0.3768]], "starting_structure": "a measured one from the Crystallography Open Database"}, "defect_in_r²SCAN+rVV10": {"supercell_vectors_Å": [[8.287, 0.0, -6.736], [-4.144, 7.177, -6.736], [4.144, 7.177, 6.736]], "the_16_nearest_atoms_from_the_guest_by_charge_Å": {"0": [["S", 0.07, 2.85, -0.61], ["S", 2.53, -1.33, -0.6], ["S", -2.46, -1.43, -0.67], ["S", 0.11, 0.06, 2.97], ["S", 0.1, 0.06, -3.66], ["Cd", -2.07, -1.2, -3.13], ["Cd", 0.1, 2.56, -3.09], ["Cd", 2.28, -1.18, -3.09], ["Cd", -4.19, 0.05, 0.32], ["Cd", -2.06, -3.65, 0.41], ["Cd", 2.22, -3.62, 0.33], ["Cd", -2.03, 3.74, 0.41], ["Cd", 2.21, 3.71, 0.33], ["Cd", 4.34, 0.05, 0.42], ["Cd", -1.96, -1.12, 3.75], ["Cd", 2.17, -1.13, 3.74]]}}}, "notes": {"on all the methods": ["Charges from +1 to −2 were calculated, in a supercell of 48 atoms whose images lie 10.7 Å apart. There, at one mean-value k-point, away from Γ, VASP relaxed 26 defect structures with PBEsol, and then, with r²SCAN+rVV10, the best at each charge that the defect held. A relaxation stops, often at its first step in the second functional, once it is predicted to gain under 4 meV more in the first or 8 meV in the second (16 after its first step), and that gain is counted. One that runs out of steps may have up to 50 meV left. The size correction (after Kumagai and Oba) uses a static permittivity of 8.5 to 9.1 by axis. Of the structures in PBEsol, 4 began from random distortions, at a charge of 0. Where PBEsol left other forms near the best there, the lowest few were relaxed in r²SCAN+rVV10 too. Last, two in PBEsol began from the best structure of a nearby charge. That stage found no clearly lower state that is counted.", "An electron that might trap itself beside it wasn't sought.", "Only the nearest neighbours are listed, so longer bonds may be left out.", "Every value leaves out spin–orbit coupling, which in r²SCAN+rVV10 hardly changes the host's gap.", "The host was relaxed with its symmetry kept. On a coarser k-mesh that both codes took, VASP's gap with the supercell's PAW files differs from our DFT code's in HSE06 by −0.007 eV (−0.3%), and in DD-RSH-CAM by +0.011 eV (+0.4%).", "DD-RSH-CAM's share of exact exchange comes from the electronic permittivity in r²SCAN, and wasn't made self-consistent. Fitted to the screening in the random-phase approximation on r²SCAN's bands, its inverse range is 1.25 Å⁻¹.", "The search can still miss a lower structure. In 91 settled defects of a random sample, twelve further random starting structures at each charge that they held lowered the least energy at some Fermi level by over 0.1 eV in 11, in r²SCAN's first supercell. The median of those falls was 0.4 eV (17% of the gap), and the largest 1.9 eV. Counting unstable charges too, 27 of 424 states fell by over 0.1 eV. This record's values include no such further random structures.", "To scale any error here, 0.1 eV is 4.5% of this crystal's gap in HSE06. The tests and other runs of ours that the methods' notes cite mostly used earlier builds of the programs."], "on r²SCAN+rVV10": ["Aligned by the mean electrostatic potential, HSE06's valence-band top lies 0.38 eV below r²SCAN+rVV10's, and its conduction-band bottom 0.26 eV above r²SCAN+rVV10's, whose gap is 1.60 eV with the supercell's settings. Unless it is said below, a deep level stays put while those edges move, so its depth changes by that edge's shift.", "With r²SCAN+rVV10, VASP also relaxed the states that are stable or nearly so in a larger supercell, of 96 atoms whose images lie 13.5 Å apart, and corrected them likewise. That changed their energies by −0.01 eV at 0. The results include those changes, while the structures are the first cell's. Any other charge takes the change of the nearest one that was repeated. Counting from the valence-band top, the first cell alone gave no level in the gap.", "The defect is neutral at every Fermi level, with no level in the gap.", "At a charge of 0, it has 4 S at 2.92 to 2.97 Å, where Cd had 4 S at 2.53 Å, and lies 0.4 Å off the site.", "The search stops at a charge of +1, though the defect may have more electrons to lose. So a level may be missing, and the formation energy too high where the Fermi level is low. Runs beyond it were made, but some didn't settle or moved atoms too far out for this cell.", "These numbers aren't settled, and are only for information. In mid-gap the formation energy came out at 1.25 eV.", "The supercell's shape and volume were held, and the strain around this Ba reaches its images, so the formation energies may be too high or too low.", "The chemical potentials rest on energies at 0 K in r²SCAN+rVV10, by our DFT code, of the elements, the host and any competing phases, each relaxed within its symmetry and searched for lower magnetic states in small cells. Those phases were picked from lists of known and predicted crystals by earlier calculations and learned potentials' estimates, so one may have been missed. Unmeasured cells that seem to be only the host with a little of the guest weren't counted.", "The formation energy depends only on the difference between the two chemical potentials, and other pairs may give the same."], "on HSE06": ["Our DFT code then relaxed the perfect cell and three of the defect's structures in HSE06, on the same lattice but without dispersion forces. The perfect cell's atoms hardly moved. The valence-band top and the gap of 2.23 eV are HSE06's by our DFT code for the crystal's own cell, whose atoms were relaxed likewise, but on a k-mesh and with its symmetry kept. That hardly changed the gap.", "At each structure's end our DFT code searched for a lower electronic state, with the net spin free. The atoms were held in that search, so it can miss a state that is lower only once they have moved. For the states that count it found none more than 0.03 eV lower.", "At a charge of +1 the defect was also relaxed from the structure and spin that it has in DD-RSH-CAM, which gave no clearly lower state that it holds tightly.", "With r²SCAN+rVV10, VASP also relaxed the states that are stable or nearly so in a larger supercell, of 96 atoms whose images lie 13.5 Å apart, and corrected them likewise. That changed their energies by −0.01 eV at 0. HSE06 wasn't run in that cell, and its energies at those charges are given the same changes. Any other charge takes the change of the nearest one that was repeated.", "The defect is neutral at every Fermi level, with no level found in the gap. No positive state was found to be stable in the gap. No negative state was found to be stable in the gap.", "Counting from the valence-band top, the study from r²SCAN+rVV10's energies, in the same gap, has no level in the gap.", "At a charge of 0, it has 4 S at 2.92 to 2.97 Å, where Cd had 4 S at 2.53 Å, and lies 0.4 Å off the site.", "The defect's own relaxation in HSE06 gained 0.03 eV at +1 and 0.00 eV at 0.", "The search stops at a charge of +1, though the defect may have more electrons to lose. So a level may be missing where the Fermi level is low. Runs beyond it were made, but some didn't settle or moved atoms too far out for this cell."], "on DD-RSH-CAM": ["Our DFT code then relaxed the perfect cell and two of the defect's structures in DD-RSH-CAM, on the same lattice but without dispersion forces. The perfect cell's atoms hardly moved. The valence-band top and the gap of 2.81 eV are DD-RSH-CAM's by our DFT code for the crystal's own cell, whose atoms were relaxed likewise, but on a k-mesh and with its symmetry kept. That hardly changed the gap. DD-RSH-CAM's share of exact exchange falls from 100% at short range to 18% at long range, which is the inverse of the crystal's electronic permittivity, and is half way between at 0.4 Å.", "At each structure's end our DFT code searched for a lower electronic state, with the net spin free. The atoms were held in that search, so it can miss a state that is lower only once they have moved. For the states that count it found none more than 0.03 eV lower.", "With r²SCAN+rVV10, VASP also relaxed the states that are stable or nearly so in a larger supercell, of 96 atoms whose images lie 13.5 Å apart, and corrected them likewise. That changed their energies by −0.01 eV at 0. DD-RSH-CAM wasn't run in that cell, and its energies at those charges are given the same changes. Any other charge takes the change of the nearest one that was repeated.", "As the Fermi level rises through the gap, the defect's charge goes from +1 to 0. (+1/0) lies 0.15 eV above the valence-band top and 2.66 eV below the conduction-band bottom. No negative state was found to be stable in the gap.", "Counting from the valence-band top, the study from r²SCAN+rVV10's energies, in HSE06's gap of 2.2 eV, has no level in the gap.", "At a charge of 0, it has 4 S at 2.90 to 2.95 Å, where Cd had 4 S at 2.53 Å, and lies 0.4 Å off the site. At a charge of +1, with one unpaired electron and 76% of the atoms' spin on two S, it has 5 S at 2.89 to 3.50 Å, where Cd had 4 S at 2.53 Å, and lies 0.6 Å off the site, and one S atom has moved 1.0 Å away from the defect's site.", "The defect's own relaxation in DD-RSH-CAM gained 0.98 eV at +1 and 0.00 eV at 0.", "The search stops at a charge of +1, though the defect may have more electrons to lose. So a level may be missing where the Fermi level is low. Runs beyond it were made, but some didn't settle or moved atoms too far out for this cell.", "The search can miss holes that are trapped on separate anions, and the hybrid was given a further start for them only where its notes say so, on one choice of atoms. So a state with several holes may lie lower than any here, by some tenths of an eV or more, which would move or add levels on the valence band's side."]}, "run_times": ["HSE06 single point, with a search for lower states, in our DFT code (48 atoms): 164 s on 8 vCPUs (AMD EPYC).", "HSE06 relaxation, with a search for lower states, in our DFT code, 4 runs (48 atoms): 53 to 1,079 s each on 8 vCPUs (AMD EPYC, Intel Xeon).", "HSE06 band edges of the host in our DFT code (4 atoms): 5 s on 16 vCPUs (AMD EPYC).", "HSE06 relaxation of the host's own cell in our DFT code (4 atoms): 7 s on 8 vCPUs (AMD EPYC).", "DD-RSH-CAM single point, with a search for lower states, in our DFT code (48 atoms): 169 s on 8 vCPUs (AMD EPYC).", "DD-RSH-CAM relaxation, with a search for lower states, in our DFT code, 4 runs (48 atoms): 79 to 4,172 s each on 8 vCPUs (AMD EPYC, Intel Xeon).", "DD-RSH-CAM band edges of the host in our DFT code (4 atoms): 6 s on 16 vCPUs (AMD EPYC).", "DD-RSH-CAM relaxation of the host's own cell in our DFT code (4 atoms): 24 s on 8 vCPUs (Intel Xeon).", "HSE06 single point of a reference in our DFT code, 2 runs (1 to 2 atoms): 9 to 17 s each on 8 vCPUs (AMD EPYC).", "r²SCAN+rVV10 single point, with a search for lower states, in our DFT code, 2 runs (48 atoms): 30 to 100 s each on 8 vCPUs (AMD EPYC, Intel Xeon).", "r²SCAN+rVV10 single point of a reference in our DFT code, 2 runs (1 to 2 atoms): 4 s each on 8 vCPUs (AMD EPYC)."]}